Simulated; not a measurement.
{"formula": "Sr2MnF6", "space_group": "P4_2/mnm", "property": "effective masses", "method": {"name": "r²SCAN+U without spin–orbit coupling or phonons, as the bare bands' conductivity masses, averaged over each edge's carriers at 300 K", "program": "The DFT code and BoltzTraP2 26.3.1"}, "notes": ["A carrier's mass is the harmonic mean over directions.", "The distance to the next band is the least at one k-point, among the states within 0.1 eV of the edge.", "A density-of-states mass is that of one band with both spins which would hold as many carriers.", "The moments are held in their order, which a real crystal may have lost at 300 K. Another order, even of nearly the same energy, can halve or double a heavy mass.", "Values are capped at 50 mₑ. A heavier mass is only rough, and the interpolation's noise can make it far too light.", "These masses can depend strongly on the U, and with the same U two codes differed by a quarter in one of our tests. Real carriers in such a crystal may hop as small polarons, which are left out.", "The remaining notes are on the crystal's structure and ground state.", "In our tests on five chlorides and bromides, the gap in r²SCAN with a U was up to 1.5 eV too narrow. We have tested no fluoride, whose gap may be several eV too narrow.", "r²SCAN+U can choose the wrong magnetic order, or give one to a crystal that really has none."], "caution": "Some of these results are doubtful; see the notes after them.", "structure": {"cell": {"a": 5.299, "c": 10.972}, "sites": [["Sr", "4e", 0, 0, 0.3345], ["Mn", "2a", 0, 0, 0], ["F", "4f", 0.2849, 0.2849, 0], ["F", "8j", 0.318, 0.318, 0.3485]], "relaxed_in": "r²SCAN+U (U = 1.7 eV on Mn)", "starting_structure": "a calculated one from the Alexandria database"}, "values": {"electron_mass_mₑ": 0.56, "electron_masses_by_direction_mₑ": {"in the ab plane": 0.56, "along c": 0.57}, "electron_density_of_states_mass_mₑ": 0.35, "effective_density_of_conduction_states_at_300_K_per_cm3": 5.2e+18, "conduction_bottom_at": "Γ", "distance_to_the_next_conduction_band_of_its_spin_eV": 1.1, "distance_to_the_conduction_bottom_of_the_other_spin_eV": 0.27, "hole_mass_mₑ": 14, "hole_masses_by_direction_mₑ": {"in the ab plane": 9.5, "along c": "over 50"}, "hole_density_of_states_mass_mₑ": 13, "effective_density_of_valence_states_at_300_K_per_cm3": 1.2e+21, "valence_top_at": "R", "distance_to_the_next_valence_band_of_its_spin_eV": 0.0, "distance_to_the_valence_top_of_the_other_spin_eV": 2.87}, "ground_state": {"method": "r²SCAN+U", "program": "dft", "energy_above_hull_meV_per_atom": 104, "magnetic_order": "ferromagnetic", "kind_of_order_is_decided_in_this_method": false}, "notes_on_the_results": {"notes": ["Holes, whose edge lies at R: 9.51 mₑ in the ab plane and 200 along c, with a harmonic mean of 13.9. Their density-of-states mass, that of one band with both spins which would hold as many carriers as all their valleys do, is 13.1 mₑ. Two bands of one spin meet at the edge, to within 5 meV. The other spin's edge lies about 2.87 eV lower.", "The remaining notes are on the crystal's structure and ground state.", "The magnetic order is undecided, since the lowest states are too close to rank with confidence.", "The gap depends on the order: in r²SCAN+U and on the same k-points, another state, with opposed spins and no net moment, has a gap that is 0.18 eV wider."], "on_the_method": {"known_error": "We have no test on magnets or on bands as narrow as its holes', whose masses depend strongly on the functional and the U, and whose real carriers often hop as small polarons."}}, "run_times": {"this_property": ["r²SCAN+U single point with band energies, 6 runs (18 atoms, 128 k-points, spin-polarised): from 9 s (bands at 1 k-point) to 39 s (bands at 320 k-points) on 16 vCPUs (AMD EPYC), summing to 2.5 min.", "BoltzTraP2, band interpolation and Boltzmann transport (18 atoms, 6 bands, 205 irreducible k-points): 4 s on 4 vCPUs (AMD EPYC).", "Together these used 41 vCPU-minutes."]}}